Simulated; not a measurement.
{"formula": "C13H17BrO5S", "space_group": "P2_1", "property": "band gap", "method": {"name": "HSE06, without phonons or spin–orbit coupling, but for the values that name the coupling", "program": "dft", "known_error": "In our tests on crystals of molecules or rare-gas atoms, HSE06's gap was 2 to 4.6 eV narrower than our G₀W₀'s and 3.8 narrower than one measured band gap, though 0.3 above one edge of absorption."}, "notes": ["Coordinates of k are in the reciprocal axes of the conventional cell."], "structure": {"cell": {"a": 10.219, "b": 6.939, "c": 10.483, "beta": 103.7}, "sites": [["C", "2a", 0.0463, 0, 0.0738], ["C", "2a", 0.0926, 0.9884, 0.209], ["C", "2a", 0.1263, 0.2799, 0.5345], ["C", "2a", 0.1279, 0.93, 0.9952], ["C", "2a", 0.2174, 0.9064, 0.2636], ["C", "2a", 0.2518, 0.8435, 0.0478], ["C", "2a", 0.2593, 0.3766, 0.596], ["C", "2a", 0.2693, 0.5736, 0.5369], ["C", "2a", 0.2958, 0.8321, 0.1834], ["C", "2a", 0.2801, 0.2053, 0.8194], ["C", "2a", 0.2944, 0.3899, 0.7454], ["C", "2a", 0.3704, 0.3416, 0.1717], ["C", "2a", 0.3623, 0.223, 0.9607], ["H", "2a", 0.0304, 0.0434, 0.2712], ["H", "2a", 0.0514, 0.5605, 0.971], ["H", "2a", 0.0453, 0.357, 0.565], ["H", "2a", 0.1076, 0.2874, 0.428], ["H", "2a", 0.1235, 0.13, 0.5647], ["H", "2a", 0.1901, 0.6651, 0.5588], ["H", "2a", 0.2542, 0.9004, 0.3693], ["H", "2a", 0.2286, 0.499, 0.7731], ["H", "2a", 0.2541, 0.5639, 0.4307], ["H", "2a", 0.2984, 0.4048, 0.2207], ["H", "2a", 0.3131, 0.7873, -0.015], ["H", "2a", 0.3179, 0.0807, 0.7755], ["H", "2a", 0.366, 0.6422, 0.5789], ["H", "2a", 0.3919, 0.7656, 0.2266], ["H", "2a", 0.4046, 0.202, 0.2141], ["H", "2a", 0.3972, 0.4443, 0.7796], ["H", "2a", 0.4558, 0.4368, 0.1748], ["O", "2a", 0.0632, 0.4944, 0.2155], ["O", "2a", 0.1376, 0.1808, 0.8111], ["O", "2a", 0.1472, 0.8349, 0.7595], ["O", "2a", 0.2972, 0.3167, 0.0366], ["O", "2a", 0.4765, 0.1626, -0.0055], ["S", "2a", 0.0795, 0.9698, 0.826], ["Br", "2a", 0.4035, 0.2103, 0.5462]], "relaxed_in": "r²SCAN+rVV10", "starting_structure": "a measured one from the Crystallography Open Database"}, "values": {"band_gap_eV": 5.12, "gap_type": "direct", "valence_top_at": "zone-boundary point k = (0.5, 0, 0)", "conduction_bottom_at": "zone-boundary point k = (0.5, 0, 0)", "least_direct_gap_eV": 5.12, "band_gap_with_spin_orbit_eV": 5.12}, "ground_state": {"method": "r²SCAN+rVV10", "program": "dft", "energy_above_hull_meV_per_atom": 203, "band_gap_eV": 4.32, "magnetic_order": "none"}, "notes_on_the_results": {"notes": ["Spin–orbit coupling doesn't change the gap in r²SCAN on this structure, and so is taken not to change HSE06's."]}, "run_times": {"this_property": ["HSE06 single point with band energies (74 atoms, 12 k-points, bands at 6 k-points): 52 s on 32 vCPUs (Intel Xeon).", "r²SCAN single point, 2 runs (74 atoms): 11 s (18 k-points) and 38 s (54 k-points) on 16 vCPUs.", "r²SCAN single point with band energies, 2 runs (74 atoms, 18 k-points): 37 s (bands at 18 k-points) and 55 s (bands at 52 k-points) on 16 vCPUs (Intel Xeon).", "r²SCAN+SOC single point with band energies (74 atoms, 18 k-points, with a search for the band edges over many further k-points): 5.9 min on 16 vCPUs (Intel Xeon).", "Together these used 2.7 vCPU-hours.", "Of these, the runs added for a study of the band edges with spin–orbit coupling (methods run: r²SCAN, r²SCAN+SOC) used 2.2 vCPU-hours.", "A calculation may also rest on runs that weren't added for it."]}}